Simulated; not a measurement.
{"series": "Permittivity and gap: anatase TiO₂ with 4 M for Ti and 4 Sb for Ti in 8 formula units, in the lowest arrangement found, stress-free", "what_changes": "M", "about": "These values are gathered from the members' own records, and the series may have further members that aren't given here. A pair of members is compared in the methods that have both. The methods disagree on it if two put it in opposite orders, each by more than any stated margin, and it's otherwise too close to tell if one is within that margin. Signs are counted likewise. A percentage is null where the mean size is within the margin. Agreement between methods doesn't show that they're right.", "quantities": [{"quantity": "1000 over the mean static permittivity", "methods_and_checks": ["DFT in VASP at 0 K, in small ordered cells, from structures that the learned potential PET-MAD proposed. Each functional has its own relaxations. A ferroelectric cell's permittivity is that of one frozen domain. So a dopant or strain that makes it more polar can lower it here, and yet raise it at room temperature, by bringing the Curie point nearer. No such permittivity has a check against measurements. Of the checks against measurements that bear on such cells, r²SCAN+rVV10 passed 1 and missed 3, as the members' records say. It missed the check of changes with doping and alloying. A doped cell is one arrangement in one shape of cell, either of which can decide the sign of a change."], "members": [{"member": "Al", "note": "As the cell repeats, its added Al and Sb atoms form an endless network of sites under 4 Å apart.", "r²SCAN+rVV10": 113.0, "PBEsol": 107.0, "LDA": 112.0}, {"member": "Ga", "note": "As the cell repeats, its added Ga and Sb atoms form an endless network of sites under 4 Å apart.", "r²SCAN+rVV10": 97.5, "PBEsol": 90.5, "LDA": 95.7}, {"member": "In", "note": "As the cell repeats, its added Sb and In atoms form an endless network of sites under 4 Å apart.", "r²SCAN+rVV10": 99.6, "PBEsol": 93.2, "LDA": 98.4}, {"member": "Sc", "note": "As the cell repeats, its added Sb and Sc atoms form an endless network of sites under 4 Å apart.", "r²SCAN+rVV10": 101.1, "PBEsol": 96.5, "LDA": 100.6}], "agreement": {"margin": 0.8, "all methods": {"on_each_member's_sign": {"agree": 4, "disagree": 0}, "on_each_pair's_order": {"agree": 6, "disagree": 0}}, "PBEsol against r²SCAN+rVV10": {"on_each_member's_sign": {"agree": 4, "disagree": 0}, "on_each_pair's_order": {"agree": 6, "disagree": 0}, "mean_difference": -6.0, "mean_absolute_difference_as_percent_of_the_mean_size": 5.8, "mean_absolute_difference_in_changes_between_members_as_percent_of_their_mean_size": 15.8}, "LDA against r²SCAN+rVV10": {"on_each_member's_sign": {"agree": 4, "disagree": 0}, "on_each_pair's_order": {"agree": 6, "disagree": 0}, "mean_difference": -1.12, "mean_absolute_difference_as_percent_of_the_mean_size": 1.1, "mean_absolute_difference_in_changes_between_members_as_percent_of_their_mean_size": 8.5}}}, {"quantity": "the permittivity between fields of ±1 MV/cm along the most polarisable axis", "methods_and_checks": ["DFT in VASP at 0 K, in small ordered cells, from structures that the learned potential PET-MAD proposed. Each functional has its own relaxations. Of the checks against measurements that bear on such cells, r²SCAN+rVV10 passed none and missed 1, as the members' records say. A doped cell is one arrangement in one shape of cell, either of which can decide the sign of a change."], "members": [{"member": "Al", "note": "As the cell repeats, its added Al and Sb atoms form an endless network of sites under 4 Å apart.", "r²SCAN+rVV10": 9.23, "PBEsol": 9.79, "LDA": 9.22}, {"member": "Ga", "note": "As the cell repeats, its added Ga and Sb atoms form an endless network of sites under 4 Å apart.", "r²SCAN+rVV10": 11.2, "PBEsol": 12.2, "LDA": 11.3}, {"member": "In", "note": "As the cell repeats, its added Sb and In atoms form an endless network of sites under 4 Å apart.", "r²SCAN+rVV10": 10.3, "PBEsol": 11.3, "LDA": 10.6}, {"member": "Sc", "note": "As the cell repeats, its added Sb and Sc atoms form an endless network of sites under 4 Å apart.", "r²SCAN+rVV10": 10.6, "PBEsol": 11.2, "LDA": 10.7}], "agreement": {"margin": 0.3, "all methods": {"on_each_member's_sign": {"agree": 4, "disagree": 0}, "on_each_pair's_order": {"agree": 5, "disagree": 0, "too_close_to_tell": 1}}, "PBEsol against r²SCAN+rVV10": {"on_each_member's_sign": {"agree": 4, "disagree": 0}, "on_each_pair's_order": {"agree": 5, "disagree": 0, "too_close_to_tell": 1}, "mean_difference": 0.79, "mean_absolute_difference_as_percent_of_the_mean_size": 7.6, "mean_absolute_difference_in_changes_between_members_as_percent_of_their_mean_size": 27.7}, "LDA against r²SCAN+rVV10": {"on_each_member's_sign": {"agree": 4, "disagree": 0}, "on_each_pair's_order": {"agree": 5, "disagree": 0, "too_close_to_tell": 1}, "mean_difference": 0.123, "mean_absolute_difference_as_percent_of_the_mean_size": 1.2, "mean_absolute_difference_in_changes_between_members_as_percent_of_their_mean_size": 15.0}}}, {"quantity": "the gap, in eV", "methods_and_checks": ["DFT in VASP at 0 K, in small ordered cells, from structures that the learned potential PET-MAD proposed. Each functional has its own relaxations, but for the hybrids and any G₀W₀, which are on the r²SCAN+rVV10 structures. Of the checks against measurements that bear on such cells, HSE06 passed 1 and missed none, as the members' records say. A doped cell is one arrangement in one shape of cell, either of which can decide the sign of a change."], "members": [{"member": "Al", "note": "As the cell repeats, its added Al and Sb atoms form an endless network of sites under 4 Å apart.", "r²SCAN+rVV10": 3.39, "PBEsol": 2.5, "LDA": 2.72, "HSE06": 4.57, "dielectric-dependent hybrid": 5.57}, {"member": "Ga", "note": "As the cell repeats, its added Ga and Sb atoms form an endless network of sites under 4 Å apart.", "r²SCAN+rVV10": 2.54, "PBEsol": 1.72, "LDA": 1.95, "HSE06": 3.73, "dielectric-dependent hybrid": 4.39}, {"member": "In", "note": "As the cell repeats, its added Sb and In atoms form an endless network of sites under 4 Å apart.", "r²SCAN+rVV10": 1.83, "PBEsol": 1.09, "LDA": 1.32, "HSE06": 2.98, "dielectric-dependent hybrid": 3.58}, {"member": "Sc", "note": "As the cell repeats, its added Sb and Sc atoms form an endless network of sites under 4 Å apart.", "r²SCAN+rVV10": 3.45, "PBEsol": 2.76, "LDA": 2.94, "HSE06": 4.61, "dielectric-dependent hybrid": 5.28}], "agreement": {"margin": 0.02, "all methods": {"on_each_member's_sign": {"agree": 4, "disagree": 0}, "on_each_pair's_order": {"agree": 5, "disagree": 1}}, "PBEsol against r²SCAN+rVV10": {"on_each_member's_sign": {"agree": 4, "disagree": 0}, "on_each_pair's_order": {"agree": 6, "disagree": 0}, "mean_difference": -0.785, "mean_absolute_difference_as_percent_of_the_mean_size": 28.0, "mean_absolute_difference_in_changes_between_members_as_percent_of_their_mean_size": 11.9}, "LDA against r²SCAN+rVV10": {"on_each_member's_sign": {"agree": 4, "disagree": 0}, "on_each_pair's_order": {"agree": 6, "disagree": 0}, "mean_difference": -0.57, "mean_absolute_difference_as_percent_of_the_mean_size": 20.3, "mean_absolute_difference_in_changes_between_members_as_percent_of_their_mean_size": 9.8}, "HSE06 against r²SCAN+rVV10": {"on_each_member's_sign": {"agree": 4, "disagree": 0}, "on_each_pair's_order": {"agree": 6, "disagree": 0}, "mean_difference": 1.17, "mean_absolute_difference_as_percent_of_the_mean_size": 41.7, "mean_absolute_difference_in_changes_between_members_as_percent_of_their_mean_size": 2.5}, "dielectric-dependent hybrid against r²SCAN+rVV10": {"on_each_member's_sign": {"agree": 4, "disagree": 0}, "on_each_pair's_order": {"agree": 5, "disagree": 1}, "mean_difference": 1.9, "mean_absolute_difference_as_percent_of_the_mean_size": 67.9, "mean_absolute_difference_in_changes_between_members_as_percent_of_their_mean_size": 22.9}}}]}